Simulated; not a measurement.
{"formula": "LaMgPdSn2", "space_group": "I-4m2", "property": "plasma frequency and Fermi velocity", "method": {"name": "r²SCAN", "program": "The DFT code and BoltzTraP2 26.3.1", "known_error": "In our tests on 28 metals, its plasma frequencies missed the measured ones by 13% in the median and were mostly too high, most of all in the magnets Fe and FeSn, at 1.7 and 2.6 times the measured."}, "notes": ["BoltzTraP2 interpolated the bands from 161 irreducible k-points. The sums over the Fermi surface are at 300 K, without spin–orbit coupling. The plasma frequency is Drude's, unscreened. All electrons are taken to have one mean free path λ, which isn't calculated. Correlations that make electrons heavier are left out."], "structure": {"cell": {"a": 4.477, "c": 12.032}, "sites": [["La", "2a", 0, 0, 0], ["Mg", "2c", 0, 0.5, 0.25], ["Pd", "2d", 0, 0.5, 0.75], ["Sn", "4e", 0, 0, 0.3833]], "relaxed_in": "r²SCAN", "starting_structure": "a calculated one from the Alexandria database"}, "values": {"plasma_frequency_eV": 3.57, "rms_fermi_velocity_1e5_m_per_s": 6.64, "resistivity_times_mean_free_path_1e-16_ohm_m2": 27.0, "lowest_plasma_frequency_eV": 3.01, "highest_plasma_frequency_eV": 3.82, "resistivity_times_mean_free_path_along_best_axis_1e-16_ohm_m2": 25.2, "resistivity_times_mean_free_path_along_worst_axis_1e-16_ohm_m2": 31.6}, "ground_state": {"method": "r²SCAN", "program": "dft", "energy_above_hull_meV_per_atom": 23, "magnetic_order": "none"}, "notes_on_the_results": {"notes": ["The plasma frequency is 3.82 eV in the ab plane and 3.01 along c, with a root mean square of 3.57. On their own k-mesh, these sums have 0.27 states per eV and atom at the Fermi level.", "The resistivity times λ is 25.2 × 10⁻¹⁶ Ω m² in the ab plane and 31.6 along c, with a harmonic mean of 27.0."]}, "run_times": {"this_property": ["r²SCAN single point with band energies, 3 runs (5 atoms, 400 k-points): from 14 s (bands at 87 k-points) to 32 s (bands at 320 k-points) on 4 vCPUs (AMD EPYC), summing to 72 s.", "BoltzTraP2, band interpolation and Boltzmann transport, 2 runs (5 atoms, 2 bands): 6 s (87 irreducible k-points) and 6 s (161 irreducible k-points) on 4 vCPUs (AMD EPYC).", "Together these used 5.6 vCPU-minutes."]}}